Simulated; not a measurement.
{"formula": "PbBi4Te7", "space_group": "P-3m1", "property": "spin–orbit splittings at the band edges", "method": {"name": "r²SCAN with spin–orbit coupling", "program": "dft", "known_error": "In our tests on 11 semiconductors with no atom heavier than tellurium, r²SCAN's split-off energies were typically 5% under the measured ones (in Carrier and Wei, arXiv:cond-mat/0403409), while its gaps are usually too narrow, and its spin splittings have had only one test against measurement (Sakano et al., arXiv:1205.3005)."}, "notes": ["The bands, and so the gap, were made self-consistent with spin–orbit coupling, with no atom moved.", "The crystal has an inversion, which with time reversal keeps every level twofold, so no band's spins are split.", "The remaining notes are on the crystal's structure and ground state.", "The ground state's two gaps alone don't show whether spin–orbit coupling has inverted the bands.", "Without spin–orbit coupling, the gap in r²SCAN+rVV10 of a compound of Pb, Bi or Po can be far wider than the real one, as it is in PbTe and Bi₂Te₃.", "With spin–orbit coupling a gap in r²SCAN+rVV10 is usually too narrow, unless the bands are inverted, so it needn't be nearer the real one than the gap without."], "caution": "Some of these results are doubtful; see the notes after them.", "values": {"r²SCAN_gap_without_the_coupling_eV": 0.73, "r²SCAN_gap_with_the_coupling_eV": 0.06, "valence_top_at": "Γ", "conduction_bottom_at": "Γ", "valence_spin_splitting_meV": 0, "valence_spin_splitting_coefficient_α_eV_Å": 0, "conduction_spin_splitting_meV": 0, "conduction_spin_splitting_coefficient_α_eV_Å": 0}, "measured": ["Measured: band gap 0.2 eV."], "structure": {"cell": {"a": 4.423, "c": 24.685}, "sites": [["Pb", "1a", 0, 0, 0], ["Bi", "2d", "1/3", "2/3", 0.1616], ["Bi", "2d", "1/3", "2/3", 0.4179], ["Te", "1b", 0, 0, 0.5], ["Te", "2c", 0, 0, 0.2299], ["Te", "2d", "1/3", "2/3", 0.651], ["Te", "2d", "1/3", "2/3", 0.9207]], "relaxed_in": "r²SCAN+rVV10", "starting_structure": "a calculated one from the Materials Project"}, "ground_state": {"method": "r²SCAN+rVV10", "program": "dft", "energy_above_hull_meV_per_atom": 1, "magnetic_order": "none"}, "notes_on_the_results": {"notes": ["In so narrow a gap the coupling may have inverted the bands, which this calculation doesn't check.", "Without the coupling, neither edge is a threefold level that lies clear of the other bands, so no split-off energy is given."]}, "run_times": {"this_property": ["r²SCAN single point, 2 runs (12 atoms): 12 s (25 k-points) and 23 s (144 k-points) on 4 vCPUs (AMD EPYC).", "r²SCAN single point with band energies (12 atoms, 98 k-points, bands at 38 k-points): 11 s on 16 vCPUs (AMD EPYC).", "r²SCAN single point with band energies (12 atoms, 98 k-points, bands at 3 k-points): 18 s on 4 vCPUs (AMD EPYC).", "r²SCAN+SOC single point with band energies (12 atoms, 36 k-points, with a search for the band edges over many further k-points): 39 s on 16 vCPUs (AMD EPYC).", "Together these used 17 vCPU-minutes."]}}